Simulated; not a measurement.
{"material": "amorphous SiO₂/largely crystalline HfO₂ with an oxide layer of 50% V and 50% Y", "family": "dipole layers between amorphous silica and largely crystalline hafnia", "design": {"dopant": "V", "codopant": "Y", "share": 50}, "added_cations_1e14_per_cm2": {"V": 3.63, "Y": 3.63}, "method": "Learned potentials made this structure. NEP89 quenched the two films, and PET-MAD relaxed them, and then, with every mass set to 25 u, melted the middle of the stack at 5000 K, held it at 3200 K for 4.5 ps, cooled it to 1400 K in 9 ps and then to 100 K, and relaxed it. r²SCAN at 500 eV (PAW, Γ point, dipole correction) then relaxed it for up to 12 steps, towards 0.12 eV/Å. Atoms tagged 0 stayed where the potentials put them, and those tagged 2 moved as one body. The undoped stacks' and crystalline oxides' values were calculated beforehand in the DFT code, with the same PAW files. A threshold shift is the vacuum step of a blank, which is the same stack with a layer of HfO₂, less this stack's.", "check_against_measurements": "This method missed its check: for six elements, differences between mean shifts were 0.32 V off, where 0.25 was allowed and predicting no change gives 0.44. That supports a large change's direction, and not its size. The other quantities are unchecked. No measured shift was compared for V. Measured with Y alone, in other stacks: −0.14 V for 0.1 nm of its oxide, and −0.22 V for 0.7 nm (Zheng et al., IEEE Transactions on Electron Devices, 2022).", "limits": "There is no silicon channel, gate metal or fixed charge, and the layer was put at the interface by hand. The potentials have no explicit long-range electrostatics. PET-MAD's energies favour large dipoles more than r²SCAN's do, so it probably exaggerates differences between layers. The slab's free faces can set its gap. The melt's height is fixed by an assumed volume for each oxide, which the added thickness mostly repeats.", "note": "This is one small glass. Its step scatters from glass to glass by 0.6 to 1.2 V, depending on the layer, so only the mean of many is a prediction. A state's shares are as the DFT code divides it among the atoms, and another division would give other shares.", "zero_of_the_shifts": "The blank only adds HfO₂ to HfO₂, which should shift nothing, yet its vacuum step lies 0.26 ± 0.05 V from that of the stack with no layer, for an unknown cause. So the zero of these shifts is unsure by about that much, and those from the blank were mostly more negative than the measured ones. This layer's mean shift is negative from the blank and positive from the stack with no layer, so the calculation doesn't show which way it moves a threshold.", "threshold_shift_of_all_cells_V": {"mean": -0.261, "standard_error": 0.068, "cells": 127, "mean_from_the_stack_with_no_layer": 0.007}, "r2SCAN": {"vacuum_step_hafnia_less_silica_eV": -0.989, "slab_gap_eV": 2.56, "highest_filled_state_shares": {"Si": 0.0, "O": 0.95, "Hf": 0.05, "Y": 0.0, "V": 0.0}, "lowest_empty_state_shares": {"Si": 0.0, "O": 0.27, "Hf": 0.01, "Y": 0.02, "V": 0.69}, "threshold_shift_V": -1.316, "largest_force_left_eV_per_angstrom": 0.099, "dopants": {"V": {"effective_coordination_number": 3.78, "oxygen_bond_angstrom": 1.718, "share_of_its_oxygens_on_Si": 0.35, "share_of_its_oxygens_on_Hf": 0.29}, "Y": {"effective_coordination_number": 4.8, "oxygen_bond_angstrom": 2.246, "share_of_its_oxygens_on_Si": 0.35, "share_of_its_oxygens_on_Hf": 0.4}}, "Si_O_Si_bridges": 43, "oxygens_on_one_Si": 10, "O_O_bonds": 0}, "structure_from_the_learned_potentials": {"cell_angstrom": [10.5, 10.5, 30.0], "elements": "Si O Si Si Si O O Si O O Si O O O O O Si O Si O O O O Si O Si Si O O O O Si O O O Si Si Si O O O Si Si Si Si O Si O O O O O O Si O O Si O O O O O O O O O Si O O Si O O Hf Hf O O O O Hf O Hf O O O O O O O Hf O O O O Hf Hf O O O Hf Hf O O Hf Hf O O O Hf O O O O O O O Hf Hf O Hf O O O O O O O O Hf O Hf O Hf Hf O O Hf O Hf O Hf O Hf Hf O O Y O O O O O Y V O O V Y V O O O O O O Y O O V", "tags": "000101000001100001110101011000110100001110110110101011000011010011101011212221211122111211212222122122212211221122212211112211121211211221221111111111111111111111111111", "positions_angstrom": [[4.517, 4.554, 6.386], [3.075, 4.313, 7.079], [4.161, 9.939, 6.403], [8.139, 9.974, 12.265], [8.043, 7.101, 6.469], [3.668, 0.341, 10.468], [4.951, 3.144, 5.729], [3.866, 0.668, 8.884], [1.1, 3.578, 8.746], [8.564, 9.489, 8.834], [5.426, 1.963, 6.746], [8.678, 0.57, 11.156], [10.109, 3.284, 13.373], [9.339, 2.092, 8.474], [1.422, 2.11, 6.639], [8.844, 5.83, 5.872], [1.598, 0.598, 7.219], [8.716, 9.627, 13.73], [2.57, 3.417, 11.524], [8.927, 8.742, 11.37], [9.036, 8.365, 6.531], [3.672, 6.462, 11.415], [6.899, 2.22, 7.312], [10.153, 3.498, 14.994], [2.257, 0.732, 8.698], [4.631, 5.28, 10.902], [9.45, 9.912, 10.255], [7.51, 6.721, 7.966], [4.508, 1.939, 8.1], [8.569, 0.456, 6.577], [2.112, 10.391, 12.427], [2.004, 0.464, 10.92], [5.689, 4.797, 7.493], [1.926, 7.897, 19.052], [2.621, 10.382, 6.184], [6.006, 6.187, 8.265], [9.541, 4.578, 6.588], [8.461, 1.982, 7.093], [5.643, 5.909, 9.806], [5.54, 4.647, 12.103], [0.567, 10.221, 10.335], [9.264, 9.726, 7.367], [2.827, 7.111, 12.627], [3.11, 9.797, 13.551], [1.624, 3.633, 7.193], [1.818, 2.071, 11.028], [5.084, 3.458, 13.108], [5.227, 0.574, 5.931], [6.541, 10.131, 12.442], [0.638, 4.596, 6.328], [1.399, 4.468, 11.864], [5.017, 7.252, 7.544], [8.401, 7.715, 15.162], [5.905, 0.643, 13.576], [9.304, 4.631, 8.221], [4.519, 5.859, 5.395], [5.155, 7.275, 5.918], [0.322, 10.137, 7.412], [6.979, 3.207, 17.092], [5.968, 2.123, 12.923], [6.736, 7.377, 5.534], [2.194, 9.487, 14.856], [4.384, 8.617, 5.496], [4.37, 9.854, 8.042], [1.343, 7.588, 12.372], [9.74, 3.605, 10.679], [10.274, 4.294, 12.086], [8.979, 3.137, 6.071], [4.362, 0.276, 13.874], [10.008, 3.449, 9.106], [3.629, 4.062, 10.432], [9.576, 5.681, 12.419], [3.689, 2.942, 23.085], [1.929, 6.493, 20.438], [8.932, 1.531, 22.6], [3.691, 1.569, 24.559], [1.942, 4.06, 22.783], [3.785, 7.904, 20.886], [0.19, 2.945, 23.08], [7.269, 2.664, 20.937], [5.448, 1.207, 20.518], [0.143, 5.368, 20.7], [5.438, 1.531, 22.599], [3.687, 6.829, 24.53], [0.19, 0.142, 20.635], [0.094, 7.921, 20.864], [7.248, 0.116, 20.706], [1.944, 9.316, 22.771], [5.463, 6.503, 20.424], [5.446, 2.587, 19.118], [7.19, 4.39, 24.604], [8.99, 5.092, 18.715], [3.686, 4.387, 24.605], [0.193, 8.2, 23.051], [5.438, 5.538, 24.169], [8.938, 4.057, 22.788], [1.992, 10.388, 18.931], [3.696, 9.626, 24.589], [8.942, 0.275, 24.177], [0.244, 9.204, 19.121], [5.438, 4.057, 22.793], [0.192, 4.39, 24.598], [7.192, 8.196, 23.055], [3.686, 3.896, 19.204], [0.189, 6.829, 24.523], [5.435, 6.784, 22.577], [3.648, 2.688, 20.924], [8.959, 6.548, 20.406], [5.447, 9.314, 22.774], [1.942, 6.789, 22.573], [4.306, 3.952, 17.058], [1.876, 5.08, 18.9], [7.187, 1.572, 24.56], [0.194, 9.627, 24.589], [0.192, 1.571, 24.55], [8.965, 1.244, 20.49], [3.694, 8.197, 23.053], [7.187, 6.83, 24.532], [7.158, 3.852, 19.287], [5.504, 5.061, 18.981], [8.925, 7.794, 18.749], [8.957, 2.545, 18.872], [8.934, 6.786, 22.574], [7.196, 9.626, 24.594], [7.272, 5.389, 20.674], [1.904, 2.642, 18.989], [8.898, 10.44, 18.819], [1.941, 5.538, 24.162], [5.902, 8.474, 15.054], [7.187, 2.943, 23.086], [0.154, 2.682, 20.93], [7.213, 9.216, 19.172], [8.939, 5.537, 24.164], [3.688, 5.394, 20.628], [7.186, 7.932, 20.809], [5.445, 0.275, 24.178], [1.946, 1.533, 22.598], [0.237, 3.902, 19.305], [8.942, 9.314, 22.772], [1.945, 0.275, 24.175], [3.554, 9.165, 17.188], [1.959, 1.283, 20.467], [3.674, 9.214, 19.273], [5.437, 7.769, 18.744], [2.876, 6.25, 16.518], [4.716, 7.41, 16.622], [0.434, 9.459, 17.08], [6.388, 5.819, 16.469], [2.184, 1.08, 16.495], [6.873, 0.54, 14.902], [9.852, 2.121, 15.776], [8.334, 1.339, 16.917], [5.771, 4.194, 16.319], [7.498, 9.535, 16.926], [9.119, 4.617, 15.525], [2.027, 10.015, 16.557], [8.816, 6.264, 16.71], [7.399, 9.141, 15.252], [3.743, 8.371, 13.113], [0.46, 6.732, 15.309], [3.686, 0.155, 20.752], [3.511, 3.139, 12.844], [5.431, 3.915, 14.634], [1.176, 4.126, 15.409], [9.941, 7.554, 13.276], [5.478, 10.286, 18.988], [2.819, 6.01, 13.878], [1.832, 5.756, 15.302]]}, "structure_after_r2SCAN": {"cell_angstrom": [10.5, 10.5, 30.0], "elements": "Si O Si Si Si O O Si O O Si O O O O O Si O Si O O O O Si O Si Si O O O O Si O O O Si Si Si O O O Si Si Si Si O Si O O O O O O Si O O Si O O O O O O O O O Si O O Si O O Hf Hf O O O O Hf O Hf O O O O O O O Hf O O O O Hf Hf O O O Hf Hf O O Hf Hf O O O Hf O O O O O O O Hf Hf O Hf O O O O O O O O Hf O Hf O Hf Hf O O Hf O Hf O Hf O Hf Hf O O Y O O O O O Y V O O V Y V O O O O O O Y O O V", "tags": "000101000001100001110101011000110100001110110110101011000011010011101011212221211122111211212222122122212211221122212211112211121211211221221111111111111111111111111111", "positions_angstrom": [[4.517, 4.554, 6.386], [3.075, 4.313, 7.079], [4.161, 9.939, 6.403], [8.109, 9.98, 12.218], [8.043, 7.101, 6.469], [3.656, 0.364, 10.468], [4.951, 3.144, 5.729], [3.866, 0.668, 8.884], [1.1, 3.578, 8.746], [8.564, 9.489, 8.834], [5.426, 1.963, 6.746], [8.663, 0.578, 11.128], [10.067, 3.234, 13.292], [9.339, 2.092, 8.474], [1.422, 2.11, 6.639], [8.844, 5.83, 5.872], [1.598, 0.598, 7.219], [8.685, 9.649, 13.686], [2.515, 3.419, 11.444], [8.898, 8.746, 11.334], [9.036, 8.365, 6.531], [3.603, 6.459, 11.285], [6.899, 2.22, 7.312], [10.145, 3.424, 14.91], [2.257, 0.732, 8.698], [4.58, 5.271, 10.835], [9.435, 9.916, 10.236], [7.51, 6.721, 7.966], [4.508, 1.939, 8.1], [8.569, 0.456, 6.577], [2.034, 10.422, 12.372], [1.966, 0.478, 10.859], [5.689, 4.797, 7.493], [1.848, 7.808, 18.839], [2.621, 10.382, 6.184], [6.006, 6.187, 8.265], [9.541, 4.578, 6.588], [8.461, 1.982, 7.093], [5.64, 5.909, 9.796], [5.469, 4.634, 12.043], [0.54, 10.223, 10.274], [9.264, 9.726, 7.367], [2.758, 7.118, 12.489], [3.038, 9.784, 13.462], [1.624, 3.633, 7.193], [1.755, 2.08, 10.946], [5.025, 3.411, 13.005], [5.227, 0.574, 5.931], [6.505, 10.086, 12.369], [0.638, 4.596, 6.328], [1.349, 4.471, 11.797], [5.017, 7.252, 7.544], [8.315, 7.624, 14.969], [5.836, 0.607, 13.482], [9.304, 4.631, 8.221], [4.519, 5.859, 5.395], [5.155, 7.275, 5.918], [0.322, 10.137, 7.412], [6.903, 3.131, 16.912], [5.894, 2.069, 12.785], [6.736, 7.377, 5.534], [2.131, 9.424, 14.754], [4.384, 8.617, 5.496], [4.37, 9.854, 8.042], [1.275, 7.588, 12.22], [9.688, 3.589, 10.658], [10.231, 4.278, 12.046], [8.979, 3.137, 6.071], [4.298, 0.249, 13.796], [10.008, 3.449, 9.106], [3.579, 4.057, 10.354], [9.525, 5.656, 12.383], [3.624, 2.823, 22.874], [1.854, 6.397, 20.226], [8.867, 1.412, 22.389], [3.626, 1.451, 24.349], [1.877, 3.941, 22.572], [3.709, 7.791, 20.677], [0.125, 2.826, 22.87], [7.202, 2.548, 20.733], [5.372, 1.104, 20.315], [0.071, 5.256, 20.505], [5.373, 1.412, 22.388], [3.622, 6.71, 24.32], [0.122, 0.035, 20.411], [0.026, 7.808, 20.651], [7.175, 0.006, 20.522], [1.879, 9.198, 22.56], [5.39, 6.396, 20.217], [5.375, 2.494, 18.929], [7.125, 4.271, 24.393], [8.9, 5.004, 18.543], [3.621, 4.268, 24.395], [0.128, 8.081, 22.841], [5.373, 5.419, 23.958], [8.873, 3.938, 22.578], [1.931, 10.296, 18.692], [3.63, 9.507, 24.379], [8.877, 0.156, 23.966], [0.159, 9.108, 18.912], [5.372, 3.939, 22.582], [0.127, 4.271, 24.387], [7.127, 8.077, 22.845], [3.61, 3.795, 19.006], [0.124, 6.711, 24.312], [5.37, 6.666, 22.366], [3.577, 2.576, 20.717], [8.887, 6.438, 20.212], [5.382, 9.195, 22.563], [1.877, 6.67, 22.362], [4.194, 3.865, 16.887], [1.795, 4.988, 18.705], [7.122, 1.453, 24.35], [0.129, 9.508, 24.379], [0.126, 1.452, 24.34], [8.887, 1.14, 20.285], [3.629, 8.078, 22.842], [7.122, 6.711, 24.321], [7.092, 3.754, 19.105], [5.449, 4.965, 18.766], [8.867, 7.697, 18.546], [8.876, 2.452, 18.67], [8.869, 6.667, 22.363], [7.131, 9.508, 24.384], [7.196, 5.277, 20.489], [1.83, 2.546, 18.788], [8.806, 10.344, 18.625], [1.876, 5.419, 23.951], [5.838, 8.414, 14.818], [7.122, 2.825, 22.876], [0.083, 2.57, 20.716], [7.132, 9.118, 18.994], [8.874, 5.419, 23.953], [3.622, 5.291, 20.411], [7.12, 7.817, 20.603], [5.38, 0.157, 23.967], [1.88, 1.414, 22.387], [0.16, 3.805, 19.108], [8.877, 9.196, 22.561], [1.88, 0.157, 23.964], [3.508, 9.122, 16.999], [1.887, 1.182, 20.254], [3.611, 9.116, 19.08], [5.356, 7.676, 18.545], [2.829, 6.19, 16.394], [4.657, 7.386, 16.407], [0.328, 9.483, 16.889], [6.304, 5.771, 16.305], [2.138, 1.068, 16.313], [6.794, 0.5, 14.808], [9.853, 2.028, 15.656], [8.286, 1.25, 16.726], [5.683, 4.136, 16.203], [7.392, 9.396, 16.758], [9.11, 4.517, 15.477], [1.959, 10.008, 16.449], [8.686, 6.2, 16.565], [7.332, 9.066, 15.082], [3.673, 8.386, 12.949], [0.42, 6.67, 15.177], [3.606, 0.048, 20.548], [3.447, 3.118, 12.76], [5.385, 3.846, 14.526], [1.168, 4.068, 15.266], [9.901, 7.54, 13.19], [5.412, 10.194, 18.797], [2.773, 6.028, 13.746], [1.798, 5.709, 15.168]]}, "run_times": ["melt and quench of 2 cells with the learned potential PET-MAD, 64 runs (168 atoms): 2,280 to 5,525 s each on 4 vCPUs (AMD EPYC, Intel Xeon).", "r²SCAN relaxation, 128 runs (168 atoms): 89 to 735 s each on 16 vCPUs (AMD EPYC, Intel Xeon).", "HSE06 single point, 4 runs (168 atoms): 454 to 712 s each on 16 vCPUs (AMD EPYC)."]}